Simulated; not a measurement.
{"formula": "Sr3Th2HfP6", "space_group": "C2/m", "property": "refractive index and optical absorption", "method": {"name": "r²SCAN+rVV10 by independent particles, moved to HSE06's gap, without excitons, local fields, phonons or spin–orbit coupling", "program": "dft", "known_error": "In our tests on 54 crystals with direct gaps over 1.2 eV, it missed the refractive index measured below the gap by 3% on average, while Abbe numbers were about a quarter too high, and absorption near the edge was often only half the measured."}, "notes": ["Coordinates of k are in the reciprocal axes of the conventional cell."], "caution": "Some of these results are doubtful; see the notes after them.", "values": {"refractive_index_at_long_wavelengths": 3.49, "electronic_permittivity": 12.2, "refractive_index_at_589_nm": 3.58, "refractive_index_at_589_nm_by_polarisation": {"perpendicular to the ab plane": 3.19, "along b": 3.75, "along a": 3.76}, "birefringence_at_long_wavelengths": 0.328, "birefringence_at_589_nm": 0.568, "abbe_number": null, "onset_of_direct_absorption_at_1_per_μm_eV": 1.04, "onset_above_band_gap_eV": 0.51, "onset_of_direct_absorption_at_10_per_μm_eV": 1.29, "direct_absorption_at_589_nm_per_μm": 26, "efficiency_of_an_ideal_solar_cell_0.5_μm_thick_by_direct_absorption_percent": 10.8}, "structure": {"cell": {"a": 7.172, "b": 12.425, "c": 7.361, "beta": 109.02}, "sites": [["Sr", "2a", 0, 0, 0], ["Sr", "4g", 0, 0.3313, 0], ["Th", "4h", 0, 0.1663, 0.5], ["Hf", "2d", 0, 0.5, 0.5], ["P", "4i", 0.258, 0, 0.7191], ["P", "8j", 0.2308, 0.3421, 0.719]], "relaxed_in": "r²SCAN+rVV10", "starting_structure": "a calculated one from the Alexandria database"}, "ground_state": {"method": "r²SCAN+rVV10", "program": "dft", "energy_above_hull_meV_per_atom": 30, "magnetic_order": "none"}, "notes_on_the_results": {"notes": ["Every transition is moved up by 0.30 eV, which makes the least direct gap 1.04 eV, as in HSE06. The band gap in HSE06 is 0.53 eV, and without phonons nothing is absorbed between the two.", "The transition across r²SCAN+rVV10's least direct gap, at the zone-boundary point k = (0.5, 0.5, −0.5), is allowed: its Kane energy 2|p|²/m is 1.34 eV, as a mean over polarisations.", "Some polarisation reaches 1 per μm at 1.04 eV, and at 1.15 eV all of them do, a spread of 0.12 eV. The first polarisation lies at 4° from a and the last perpendicular to the ab plane, 88° apart.", "Up to 8 eV, the mean ε₂, smoothed by 0.1 eV, has peaks of 11 at 2.5 eV and 9.2 at 3.8 eV.", "Light of 589 nm lies above the direct gap, so the index there is the real part of a complex one, which we haven't tested and which can change fast with the wavelength. The mean index doesn't rise from 656 nm to 486, where it is 3.60 and 3.29, so it has no Abbe number.", "Sunlight (AM1.5G) offers 66.0 mA/cm² above the band gap of 0.53 eV, of which a film 500 nm thick on a mirror, with no reflection at its front, absorbs 45.9 by direct transitions. With only the radiative loss of a perfect absorber with that gap, a film's efficiency would be 10.8%. With so indirect a gap a real film also absorbs with a phonon's help, as silicon does, and could be far more efficient.", "Spin–orbit coupling, which is left out, narrows the least direct gap by 0.12 eV, and may move the onsets by as much.", "The onsets share the error of HSE06's gap. In our tests on 27 semiconductors to which it gave under 1 eV, HSE06 missed the measured gap by 0.2 eV on average.", "The remaining notes are on the crystal's structure and ground state.", "In r²SCAN+rVV10, a gap as narrow as this crystal's is often half the real one, or less."]}, "run_times": {"this_property": ["HSE06 single point with band energies (12 atoms, 4×4×4 k-mesh, bands at 2 k-points): 22 s on 16 vCPUs (AMD EPYC).", "r²SCAN+rVV10 single point with independent-particle optics (12 atoms, 108 k-points, 156 bands, k·p interpolation between the k-points): 50 s on 16 vCPUs (Intel Xeon).", "r²SCAN+rVV10 single point with independent-particle optics (12 atoms, 108 k-points, 1 k-point for the optics, 63 empty bands): 16 s on 16 vCPUs (AMD EPYC).", "Together these used 23 vCPU-minutes."]}}